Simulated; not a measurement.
{"formula": "Rb3LiTl2F9", "space_group": "P-3m1", "property": "relaxed structure and formation energy", "method": {"name": "r²SCAN", "program": "our DFT code", "known_error": "On oxides and halides in our tests, it missed measured formation enthalpies by 0.07 eV per atom and volumes by 1% on average. Its competing phases and elements may have used any of our builds. Put on one zero, their energies agreed within 0.13 meV per atom in nine of ten, but about one magnetic run in fifty ended in another state."}, "notes": ["A learned potential took the relaxation's first steps, and DFT finished it. No distortion of lower symmetry was looked for, except any that an order of spins or orbitals brings, so the crystal may be unstable against one.", "The values with spin–orbit coupling rest on a further run, with no atom moved. All the others leave it out. In our tests on six compounds, our DFT code and VASP differed by 0.01 eV per atom on average in the coupling's effect on the formation energy.", "The hull is built from a list of measured and predicted phases of these elements, in the same method. Most of those were relaxed by a learned potential and then loosely by DFT, which in a few left the potential's cell as it was.", "Without spin–orbit coupling, which lowers free atoms of Tl, Pb, Bi and Po, the cohesive energy is too high.", "The states at the Fermi level are averaged over about 0.1 eV.", "A label such as Rb1 counts that element's sites, in the structure's order.", "The formation energy is relative to bcc Rb, bcc Li, hcp Tl and F₂ molecules.", "Our list of phases has no other structure of this formula, so none was compared."], "caution": "Some of these results are doubtful; see the notes after them.", "structure": {"cell": {"a": 6.159, "c": 7.661}, "sites": [["Rb", "1a", 0, 0, 0], ["Rb", "2d", "1/3", "2/3", 0.3461], ["Li", "1b", 0, 0, 0.5], ["Tl", "2d", "1/3", "2/3", 0.8139], ["F", "3e", 0.5, 0, 0], ["F", "6i", 0.159, 0.841, 0.6581]], "relaxed_in": "r²SCAN", "before_relaxation": {"source": "a calculated one from the Alexandria database", "space_group": "P-3m1", "cell": {"a": 6.285, "c": 7.802}, "sites": [["Rb", "1a", 0, 0, 0], ["Rb", "2d", "1/3", "2/3", 0.3469], ["Li", "1b", 0, 0, 0.5], ["Tl", "2d", "1/3", "2/3", 0.8156], ["F", "3e", 0.5, 0, 0], ["F", "6i", 0.1604, 0.8396, 0.6592]]}}, "values": {"formation_energy_eV_per_atom": -2.539, "energy_above_hull_meV_per_atom": 68, "cohesive_energy_eV_per_atom": 3.6, "band_gap_eV": 0.0, "states_at_fermi_level_per_eV_per_atom": 0.11, "unenhanced_sommerfeld_coefficient_mJ_per_K2_per_mol_of_atoms": 0.25, "density_g_per_cm3": 5.56, "volume_Å3_per_atom": 16.78, "magnetic_order": "none", "formation_energy_with_spin_orbit_eV_per_atom": -2.521, "band_gap_with_spin_orbit_eV": 0.0, "states_at_fermi_level_with_spin_orbit_per_eV_per_atom": 0.1, "dimensions_of_bonding": 3, "is_polar": false, "nearest_neighbours_Å": {"Li–F": 2.08, "Tl–F": 2.21, "Rb–F": 3.03}, "neighbours": {"Rb1": "12 F (6 at 3.08 and 6 at 3.12 Å) [RbF₁₂ cuboctahedron]", "Rb2": "12 F (3 at 3.03, 6 at 3.08 and 3 at 3.19 Å) [RbF₁₂ cuboctahedron]", "Li": "6 F at 2.08 Å [LiF₆ octahedron]", "Tl": "6 F (3 at 2.21 and 3 at 2.28 Å) [TlF₆ octahedron, angles 85 to 94°]", "F1": "2 Tl at 2.28 Å (180° apart) and 4 Rb (2 at 3.08 and 2 at 3.19 Å)", "F2": "1 Li at 2.08 Å, 1 Tl at 2.21 Å and 4 Rb (1 at 3.03, 2 at 3.08 and 1 at 3.12 Å)"}, "shortest_distances_of_other_pairs_Å": {"Rb–Tl": 3.58, "Rb–Li": 3.75}, "lowest_mixture_of_other_formulas": [{"formula": "Rb2LiTlF6", "space_group": "Fm-3m", "share_of_atoms": 0.667, "formation_energy_eV_per_atom": -2.693, "structure_is_from": "the Materials Project"}, {"formula": "Rb2TlF5", "space_group": "Pnma", "share_of_atoms": 0.267, "formation_energy_eV_per_atom": -2.572, "structure_is_from": "Alexandria"}, {"formula": "TlF", "space_group": "Pbcm", "share_of_atoms": 0.067, "formation_energy_eV_per_atom": -1.882, "structure_is_from": "the Materials Project"}], "energy_above_that_mixture_meV_per_atom": 68}, "notes_on_the_results": {"notes": ["Through its 6 F, Li shares corners with 6 Tl. Through its 6 F, Tl shares corners with 3 Li and 3 Tl (Tl–F–Tl 180°). That count leaves out Rb.", "No moments survive from a start with parallel spins.", "Its Fermi level lies about 1.1 eV above a gap of about 2.5 eV, with 1 electron between them for every 15 atoms.", "In our runs, under 1% of the halogen-rich crystals that began from a measured structure were metals without moments. So the real crystal may distort, split its valences or take moments, and have a gap, though HSE06 seldom opened one in such a metal's own structure."]}, "run_times": {"relaxation_and_ground_state": ["The learned potential PET-MAD, first guess at the structure, which DFT may not use (15 atoms): 11 s on 4 vCPUs (AMD EPYC).", "Our DFT code, r²SCAN single point, 3 runs (15 atoms): from 10 s (100 k-points, light settings) to 17 s (36 k-points, spin-polarised) on 4 vCPUs (Intel Xeon), summing to 42 s.", "Our DFT code, r²SCAN single point (15 atoms, 448 k-points): 13 s on 16 vCPUs (Intel Xeon).", "Our DFT code, r²SCAN relaxation (15 atoms, 144 k-points, 5 steps): 13 s on 16 vCPUs (Intel Xeon).", "Our DFT code, r²SCAN single point with band energies (15 atoms, 240 k-points, bands at 117 k-points): 17 s on 16 vCPUs (Intel Xeon).", "Our DFT code, r²SCAN single point with density of states (15 atoms, 100 k-points, 800-point k-mesh for the density of states): 18 s on 16 vCPUs (Intel Xeon).", "Our DFT code, r²SCAN+SOC single point with density of states (15 atoms, 100 k-points, 800-point k-mesh for the density of states): 40 s on 16 vCPUs (Intel Xeon).", "Together these used 30 vCPU-minutes."]}}